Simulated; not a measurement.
{"formula": "Ba3NiON2", "space_group": "P4/mmm", "property": "electronic permittivity and Born charges", "method": {"name": "HSE06 perturbation theory, with the ions held, on the structure from r²SCAN, in its magnetic order and averaged over that order's domains", "program": "dft", "known_error": "In our tests of HSE06 on 15 magnetic insulators, beside four in which it gave no value or didn't finish, the electronic permittivity was typically 6% from the measured one, and no crystal's mean error was much over 10%, except in two compounds of Eu, whose values were 20 and 51% too high."}, "notes": ["The indices and the reflectance, at normal incidence, hold well below the gap and above the vibrations, and the polarisability is by Clausius and Mossotti's relation. A single permittivity is a mean over directions, and the single index and the reflectance follow from the mean electronic permittivity. The principal indices are listed lowest first, and the birefringence is their spread.", "Tensors have x along a and y in the plane of a and b, and a Born tensor is that of the atom at its site's listed position, with a row for each direction of the field. An element's sites are numbered in the structure's order.", "The structure's stability wasn't tested in HSE06.", "The remaining notes are on the crystal's structure and ground state.", "r²SCAN can choose the wrong magnetic order, or give one to a crystal that really has none."], "caution": "Some of these results are doubtful; see the notes after them.", "values": {"electronic_permittivity": 5.13, "refractive_index": 2.27, "principal_refractive_indices": [2.204, 2.204, 2.384], "birefringence": 0.18, "reflectance_below_the_gap": 0.15, "electronic_polarisability_Å3_per_formula_unit": 20.7, "electronic_permittivity_tensor": [[4.86, 0, 0], [0, 4.86, 0], [0, 0, 5.68]], "born_charges_e": [{"site": "Ba1", "mean": 3.14, "tensor": [[2.64, 0, 0], [0, 2.64, 0], [0, 0, 4.13]]}, {"site": "Ba2", "mean": 2.61, "tensor": [[2.81, 0, 0], [0, 2.81, 0], [0, 0, 2.21]]}, {"site": "Ni", "mean": -0.17, "tensor": [[-1.31, 0, 0], [0, -1.31, 0], [0, 0, 2.11]]}, {"site": "O", "mean": -2.87, "tensor": [[-2.43, 0, 0], [0, -2.43, 0], [0, 0, -3.74]]}, {"site": "N", "mean": -2.66, "tensor": [[-2.26, 0, 0], [0, -2.26, 0], [0, 0, -3.46]]}]}, "structure": {"cell": {"a": 4.041, "c": 9.165}, "sites": [["Ba", "1a", 0, 0, 0], ["Ba", "2h", 0.5, 0.5, 0.2937], ["Ni", "1b", 0, 0, 0.5], ["O", "1c", 0.5, 0.5, 0], ["N", "2g", 0, 0, 0.3103]], "relaxed_in": "r²SCAN", "starting_structure": "a calculated one, made by putting other elements into a structure from the Materials Project or the Crystallography Open Database and relaxing it with the learned potential PET-OMat"}, "ground_state": {"method": "r²SCAN", "program": "dft", "energy_above_hull_meV_per_atom": 4, "magnetic_order": "antiferromagnetic", "kind_of_order_is_decided_in_this_method": false}, "notes_on_the_results": {"notes": ["Those differ slightly, which adds to the error of any difference between the runs, and can by itself fail a check.", "The field's first k-mesh was too coarse, so HSE06's response is from a finer one.", "Where the gap without exact exchange is narrow or closed, as it is here, HSE06's electronic permittivity can be far off.", "The remaining notes are on the crystal's structure and ground state.", "The magnetic order is undecided, since the states that were compared may fill their orbitals differently.", "Without a U, the gap in r²SCAN of a compound with moments on an open d shell can be several times too narrow."]}, "run_times": {"this_property": ["HSE06 single point (14 atoms, 32 k-points, spin-polarised): 32 s on 16 vCPUs (AMD EPYC).", "HSE06 DFPT permittivity and Born charges with their ground state (14 atoms, 32 k-points, spin-polarised): 41 min on 32 vCPUs (AMD EPYC).", "PBEsol+U single point, 2 runs (14 atoms, spin-polarised): 11 s (32 k-points) and 23 s (120 k-points) on 4 vCPUs (AMD EPYC).", "PBEsol+U single point with band energies (14 atoms, 120 k-points, bands at 55 k-points, spin-polarised): 20 s on 16 vCPUs (AMD EPYC).", "PBEsol+U single point with band energies (14 atoms, 120 k-points, bands at 9 k-points, spin-polarised): 27 s on 4 vCPUs (AMD EPYC).", "HSE06 DFPT permittivity and Born charges with their ground state (14 atoms, 135 k-points, further k-points of its own for the field's response, spin-polarised): 9.2 min on 32 vCPUs (AMD EPYC).", "Together these used 27 vCPU-hours."]}}